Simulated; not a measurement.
{"formula": "Sn7GeO16", "space_group": "Immm", "property": "electronic permittivity and Born charges", "method": {"name": "HSE06 perturbation theory, with the ions held, on the structure from r²SCAN", "program": "dft", "known_error": "In our tests of HSE06 on 19 crystals without moments, the electronic permittivity was typically 2% from the measured one, and at worst 35% too low."}, "notes": ["Those differ slightly, which adds to the error of any difference between the runs, and can by itself fail a check.", "The indices and the reflectance, at normal incidence, hold well below the gap and above the vibrations, and the polarisability is by Clausius and Mossotti's relation. A single permittivity is a mean over directions, and the single index and the reflectance follow from the mean electronic permittivity. The principal indices are listed lowest first, and the birefringence is their spread.", "Tensors have x along a and y in the plane of a and b, and a Born tensor is that of the atom at its site's listed position, with a row for each direction of the field. An element's sites are numbered in the structure's order.", "The structure's stability wasn't tested in HSE06.", "The values leave out spin–orbit coupling.", "The remaining notes are on the crystal's structure and ground state.", "The gap of an oxide of Zn, Cd, In or tetravalent Sn in r²SCAN is often half the real one."], "caution": "Some of these results are doubtful; see the notes after them.", "values": {"electronic_permittivity": 3.94, "refractive_index": 1.98, "principal_refractive_indices": [1.951, 1.955, 2.045], "birefringence": 0.094, "reflectance_below_the_gap": 0.109, "electronic_polarisability_Å3_per_formula_unit": 33.3, "electronic_permittivity_tensor": [[3.82, 0, 0], [0, 3.81, 0], [0, 0, 4.18]], "born_charges_e": [{"site": "Sn1", "mean": 4.3, "tensor": [[4.58, 0, 0], [0, 3.77, 0], [0, 0, 4.55]]}, {"site": "Sn2", "mean": 4.31, "tensor": [[4.61, 0, 0], [0, 3.69, 0], [0, 0, 4.64]]}, {"site": "Sn3", "mean": 4.34, "tensor": [[3.8, 0, 0], [0, 4.67, 0], [0, 0, 4.54]]}, {"site": "Sn4", "mean": 4.28, "tensor": [[3.76, 0, 0], [0, 4.56, 0], [0, 0, 4.51]]}, {"site": "Ge", "mean": 4.41, "tensor": [[4.92, 0, 0], [0, 3.68, 0], [0, 0, 4.63]]}, {"site": "O1", "mean": -2.14, "tensor": [[-2.8, 0, 0], [0, -1.38, 0], [0, 0, -2.25]]}, {"site": "O2", "mean": -2.17, "tensor": [[-3.0, 0, 0], [0, -1.33, 0], [0, 0, -2.18]]}, {"site": "O3", "mean": -2.17, "tensor": [[-1.39, 0, 0], [0, -2.79, 0.16], [0, 0.12, -2.34]]}, {"site": "O4", "mean": -2.16, "tensor": [[-1.37, 0, 0], [0, -2.8, 0.04], [0, 0.03, -2.3]]}, {"site": "O5", "mean": -2.16, "tensor": [[-2.8, 0, 0.05], [0, -1.38, 0], [0, 0, -2.3]]}]}, "structure": {"cell": {"a": 6.671, "b": 6.682, "c": 12.634}, "sites": [["Sn", "2a", 0, 0, 0], ["Sn", "4i", 0, 0, 0.2544], ["Sn", "4j", 0.5, 0, 0.1233], ["Sn", "4j", 0.5, 0, 0.3765], ["Ge", "2c", 0.5, 0.5, 0], ["O", "4e", 0.3035, 0, 0], ["O", "4f", 0.2051, 0.5, 0], ["O", "8l", 0, 0.1872, 0.3849], ["O", "8l", 0, 0.1944, 0.1268], ["O", "8m", 0.3064, 0, 0.2491]], "relaxed_in": "r²SCAN", "starting_structure": "an ordered model of a disordered alloy, made by putting other elements into a structure from the Materials Project or the Crystallography Open Database and relaxing it with the learned potential PET-OMat"}, "ground_state": {"method": "r²SCAN", "program": "dft", "energy_above_hull_meV_per_atom": 20, "magnetic_order": "none"}, "notes_on_the_results": {"notes": ["The field's k-mesh was a little too coarse. So HSE06's response is corrected by two thirds of the change that r²SCAN shows from that mesh to a converged one, since HSE06's electronic permittivity changed by about that share in our tests. Uncorrected, the mean electronic permittivity is 3.90."]}, "run_times": {"this_property": ["HSE06 single point (24 atoms, 16 k-points): 16 s on 16 vCPUs (AMD EPYC).", "HSE06 DFPT permittivity and Born charges with their ground state (24 atoms, 16 k-points): 14 min on 16 vCPUs (AMD EPYC).", "r²SCAN DFPT permittivity and Born charges with their ground state (24 atoms, 16 k-points): 70 s on 16 vCPUs (AMD EPYC).", "r²SCAN DFPT permittivity and Born charges with their ground state (24 atoms, 72 k-points, further k-points of its own for the field's response): 55 s on 16 vCPUs (AMD EPYC).", "Together these used 4.4 vCPU-hours."]}}